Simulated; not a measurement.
{"formula": "ZrGeSe3S", "space_group": "Cmc2_1", "property": "Seebeck coefficient against doping and temperature", "of": {"carriers": "holes"}, "method": {"name": "Boltzmann equation at a constant relaxation time, on HSE06's bands with spin–orbit coupling, as our own script fitted them to its levels and r²SCAN's", "program": "The DFT code and BoltzTraP2 26.3.1", "known_error": "In our tests on 16 doped crystals with gaps under 1 eV in r²SCAN, it missed 66 measured coefficients by 20 μV/K in the median, and nine in ten by under 70. Our checks add no k-points between the lines that a note describes, so a value can occasionally be off by several times what they show, above all where many bands cross near an edge, as in a supercell."}, "notes": ["Each mass is that of one parabolic band with as many holes and the same conductivity or Seebeck coefficient.", "The values without an axis are for grains of all orientations side by side.", "While one sign of carrier conducts, the coefficient depends on how the relaxation time changes with energy, and not on its length. The second set of values has scattering in proportion to the density of states, which in doped crystals missed measurements by more, nearly always falling short, and sometimes had the wrong sign.", "The highest power factor is sought among the dopings of 10¹⁷ to 10²¹ per cm³ that give the coefficient the carriers' own sign, and leave the Fermi level within 0.5 eV of the gap.", "Doping only moves the Fermi level in the static crystal's bands, which is crude at 10²¹ per cm³. Phonon drag and polarons are left out, and whether the crystal can be so doped or so heated isn't calculated."], "caution": "The crystal's structure or ground state is in some doubt; see the notes after the results.", "structure": {"cell": {"a": 3.7, "b": 14.892, "c": 10.46}, "sites": [["Zr", "4a", 0, 0.1506, 0], ["Ge", "4a", 0, 0.2769, 0.2042], ["Se", "4a", 0, 0.1158, 0.7324], ["Se", "4a", 0, 0.2228, 0.4255], ["Se", "4a", 0, 0.4842, 0.4804], ["S", "4a", 0, 0.4042, 0.6603]], "relaxed_in": "r²SCAN+rVV10", "starting_structure": "a calculated one from the Open Quantum Materials Database"}, "values": {"net_doping_per_cm3": [1e+18, 1e+19, 1e+20, 1e+21], "seebeck_coefficient_microvolt_per_K": {"300 K": [422, 230, 81, 22], "600 K": [517, 321, 144, 43], "900 K": [572, 378, 193, 65]}, "seebeck_coefficient_with_scattering_by_density_of_states_microvolt_per_K": {"300 K": [372, 182, 44, -6], "600 K": [458, 263, 89, 0], "900 K": [509, 313, 128, 10]}, "seebeck_coefficient_by_axis_microvolt_per_K": {"a": {"300 K": [431, 240, 91, 35], "600 K": [534, 338, 163, 69], "900 K": [593, 406, 222, 103]}, "b": {"300 K": [426, 234, 81, -26], "600 K": [515, 319, 138, -25], "900 K": [559, 363, 172, -13]}, "c": {"300 K": [418, 226, 77, 24], "600 K": [511, 315, 139, 41], "900 K": [568, 372, 187, 55]}}, "conductivity_over_relaxation_time_1e18_per_ohm_m_s": {"300 K": [0.054, 0.53, 4.6, 26], "600 K": [0.047, 0.47, 4.3, 25], "900 K": [0.042, 0.41, 3.8, 24]}, "conductivity_over_relaxation_time_by_axis_1e18_per_ohm_m_s": {"a": {"300 K": [0.031, 0.31, 3.0, 26], "600 K": [0.03, 0.3, 3.0, 26], "900 K": [0.029, 0.29, 2.9, 26]}, "b": {"300 K": [0.031, 0.3, 2.8, 9.0], "600 K": [0.028, 0.27, 2.5, 8.3], "900 K": [0.024, 0.23, 2.1, 7.5]}, "c": {"300 K": [0.1, 0.97, 8.1, 42], "600 K": [0.085, 0.83, 7.4, 41], "900 K": [0.072, 0.71, 6.5, 38]}}, "undoped_seebeck_coefficient_microvolt_per_K": {"600 K": 97, "900 K": 65}, "undoped_seebeck_coefficient_with_scattering_by_density_of_states_microvolt_per_K": {"600 K": 701, "900 K": 485}, "undoped_seebeck_coefficient_by_axis_microvolt_per_K": {"a": {"600 K": -658, "900 K": -464}, "b": {"600 K": 258, "900 K": 276}, "c": {"600 K": 926, "900 K": 688}}, "undoped_conductivity_over_relaxation_time_1e18_per_ohm_m_s": {"600 K": 3.2e-05, "900 K": 0.0032}, "undoped_conductivity_over_relaxation_time_by_axis_1e18_per_ohm_m_s": {"a": {"600 K": 4.4e-05, "900 K": 0.0047}, "b": {"600 K": 1.7e-05, "900 K": 0.0015}, "c": {"600 K": 3.6e-05, "900 K": 0.0035}}, "undoped_carriers_of_each_sign_per_cm3": {"600 K": 380000000000000.0, "900 K": 4.4e+16}, "fermi_level_below_the_valence_band_top_eV": {"300 K": [-0.06, 0.0, 0.12, 0.42], "600 K": [-0.18, -0.06, 0.1, 0.41], "900 K": [-0.33, -0.15, 0.06, 0.4]}, "conductivity_mass_in_electron_masses": {"300 K": [0.53, 0.53, 0.61, 1.1], "600 K": [0.59, 0.6, 0.66, 1.1], "900 K": [0.68, 0.68, 0.74, 1.2]}, "seebeck_mass_in_electron_masses": {"300 K": [0.57, 0.58, 0.61, 0.72], "600 K": [0.6, 0.6, 0.62, 0.73], "900 K": [0.63, 0.63, 0.65, 0.74]}, "highest_power_factor_over_relaxation_time_1e10_W_per_m_K2_s": {"300 K": 3.4, "600 K": 8.9, "900 K": 15}, "doping_at_that_power_factor_per_cm3": {"300 K": 4e+19, "600 K": 1e+20, "900 K": 2e+20}, "seebeck_coefficient_at_that_power_factor_microvolt_per_K": {"300 K": 138, "600 K": 142, "900 K": 150}, "gap_of_these_bands_eV": 1.24}, "ground_state": {"method": "r²SCAN+rVV10", "program": "dft", "energy_above_hull_meV_per_atom": 52, "magnetic_order": "none"}, "notes_on_the_results": {"notes": ["The bands are r²SCAN's, corrected by a fit to HSE06's own levels at 39 k-points. Near the edges the fit misses a point that is left out of it by about 2 meV, on average.", "The bands have a gap of 1.24 eV, against a gap of 0.88 eV in r²SCAN with spin–orbit coupling.", "Within 0.3 eV of their top, the valence bands have maxima at the zone-boundary point k = (0, 1, 0) (one valley). Here k is in the reciprocal axes of the conventional cell. Valleys with a barrier of under 15 meV between them count as one. Where two bands cross, the interpolation can make the crossing look like a valley.", "The sums count the calculated bands' states within 1.2 eV of the band edges, with BoltzTraP2's limit on the Fermi function's argument (fd._FD_XMAX) set to 60. For the second set, our script finds the mean squared velocity at each energy in bins of 0.005 meV, on up to eight randomly shifted k-meshes.", "BoltzTraP2 interpolated the bands from 404 k-points that symmetry leaves distinct, and misses further points near the edges by about 1 meV. The crystal's lattice planes lie up to 10.5 Å apart, so each k-point near a band edge was put on a line of 12 across the zone, at right angles to those planes. As a check, the sums were repeated with lines of half as many, and with a Fourier series that is smoother from one line to the next, each time with other random shifts. That changes the given tables of Seebeck coefficients and conductivities by 4% or less, with a coefficient's size taken as at least 86 μV/K and at most 500.", "The undoped values hang on the gap, and the coefficient above all on the assumption that electrons and holes have the same relaxation time. At 600 and 900 K they hold only for a perfect crystal, since a real one's defects can outnumber so few carriers. At 300 K so few carriers cross the gap that they aren't given.", "The remaining notes are on the crystal's structure and ground state.", "At its size, the gap in r²SCAN+rVV10 is typically 20 to 40% too narrow, by our tests, and can be under half the real one."]}, "run_times": {"this_property": ["r²SCAN single point, 2 runs (12 atoms): 24 s (48 k-points) and 40 s (144 k-points) on 4 vCPUs (Intel Xeon).", "r²SCAN single point with band energies (12 atoms, 96 k-points, bands at 100 k-points): 27 s on 16 vCPUs (Intel Xeon).", "r²SCAN single point with band energies (12 atoms, 96 k-points, bands at 8 k-points): 39 s on 4 vCPUs (Intel Xeon).", "r²SCAN+SOC single point with band energies, 7 runs (12 atoms, 80 k-points): from 18 s (bands at 9 k-points) to 82 s (bands at 66 k-points) on 16 vCPUs, summing to 6.7 min.", "Gaussian-process model of a hybrid's correction to the bands, 3 runs: 1 to 2 s each on 4 vCPUs (AMD EPYC), summing to 5 s.", "HSE06+SOC single point with band energies, 3 runs (12 atoms, 20 k-points, light settings): from 2.8 min to 4.1 min (both of those: bands at 9 k-points) on 32 vCPUs (Intel Xeon), summing to 11 min.", "r²SCAN+SOC single point with band energies, 2 runs (12 atoms, 80 k-points, bands at 86 k-points): 2.2 to 2.8 min each on 16 vCPUs (Intel Xeon).", "BoltzTraP2, band interpolation and Boltzmann transport, 3 runs (12 atoms, 18 bands): from 16 s (404 irreducible k-points) to 23 s (332 irreducible k-points) on 4 vCPUs (AMD EPYC), summing to 56 s.", "BoltzTraP2, band interpolation and search for valleys (12 atoms, 18 bands, 238 irreducible k-points): 4 s on 4 vCPUs (AMD EPYC).", "Together these used 9.1 vCPU-hours."]}}